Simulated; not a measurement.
{"formula": "Ho2S3", "space_group": "P2_1/m", "property": "orbital make-up of the electronic states", "method": {"name": "r²SCAN, with Löwdin's projections of the states", "program": "our DFT code", "known_error": "In our tests on 61 crystals, our DFT code and VASP agreed within 0.05 eV on a centre and 1 point on a share nine times in ten, but another choice of orbitals often changes a share by 10 to 60% of itself, and typically moves a centre by 0.1 eV, or by 0.3 for an early metal's d and 0.7 for a metal's p."}, "notes": ["Our DFT code projects the states on free atoms' orbitals, made orthogonal by Löwdin's method, and our own script averages over energy, so counts and shares are approximate.", "A shell's centre is the mean energy of the middle 80% of its filled states, over all its element's atoms, and its marks are the means around their 10% and 90% points. Its count includes its share of the bonds, so a formally empty shell has one too.", "Energies are from the valence-band top, and states are counted down to −17 eV. A shell may have gaps between its marks, so its centre is a mean and needn't be a level. Weight in a distant band can pull a mark far out, and the centre too.", "The shares of the highest filled and the lowest empty state are means over any states that are degenerate with them. Those within 0.3 eV can differ, since a flatter band nearby can outweigh that state.", "The rest of the states lies in shells that aren't named, such as most elements' outer s, or in no orbital, as between the atoms. Most metals' empty p shells aren't projected on, so their neighbours' counts and shares take in part of that weight.", "The d shell of Ho is wide enough to take in part of the neighbours' states, so its weight in the filled states can be too high.", "The remaining notes are on the crystal's structure and ground state.", "Ho is calculated as trivalent, with its 4f electrons held in the core, so their moment and levels are left out. Its PAW file is pslibrary's, regenerated with an added f projector that was set by agreement with VASP.", "The gap in r²SCAN is typically 20 to 30% too narrow, by our tests."], "caution": "The crystal's structure or ground state is in some doubt; see the notes after the results.", "structure": {"cell": {"a": 10.125, "b": 3.997, "c": 17.544, "beta": 98.63}, "sites": [["Ho", "2e", 0.0133, 0.25, 0.1009], ["Ho", "2e", 0.3112, 0.25, 0.4798], ["Ho", "2e", 0.3124, 0.25, 0.7794], ["Ho", "2e", 0.3757, 0.25, 0.0699], ["Ho", "2e", 0.67, 0.25, 0.7184], ["Ho", "2e", 0.9513, 0.25, 0.3852], ["S", "2e", 0.1325, 0.25, 0.9687], ["S", "2e", 0.1814, 0.25, 0.3185], ["S", "2e", 0.231, 0.25, 0.6272], ["S", "2e", 0.4479, 0.25, 0.9247], ["S", "2e", 0.4929, 0.25, 0.2321], ["S", "2e", 0.5488, 0.25, 0.5758], ["S", "2e", 0.7896, 0.25, 0.8686], ["S", "2e", 0.8623, 0.25, 0.2177], ["S", "2e", 0.8845, 0.25, 0.5326]], "relaxed_in": "r²SCAN", "starting_structure": "a calculated one from the Materials Project"}, "values": {"filled_shells": {"Ho 5d": {"electrons_per_atom": 1.8, "centre_eV": null, "lower_mark_eV": null, "upper_mark_eV": -1.2}, "S 3p": {"electrons_per_atom": 4.7, "centre_eV": -2.19, "lower_mark_eV": -3.7, "upper_mark_eV": -0.8}}, "shares_within_0.3_eV_of_the_valence_band_top_percent": {"S 3p": 92, "Ho 5d": 6, "the rest": 3}, "shares_within_0.3_eV_of_the_conduction_band_bottom_percent": {"Ho 5d": 81, "S 3p": 9, "the rest": 10}, "shares_of_the_highest_filled_state_percent": {"S 3p": 95, "Ho 5d": 3, "the rest": 3}, "shares_of_the_lowest_empty_state_percent": {"Ho 5d": 79, "S 3p": 8, "the rest": 13}}, "ground_state": {"method": "r²SCAN", "program": "our DFT code", "energy_above_hull_meV_per_atom": 8, "magnetic_order_without_4f_moments": "none"}, "notes_on_the_results": {"notes": ["Part of Ho 5d lies far down, among the s bands, which pull its lower mark down to −11.8 eV, and can pull its centre too, which comes out at −3.63 eV, so neither is given as a value.", "The remaining notes are on the crystal's structure and ground state.", "The crystal lies 8 meV per atom above another structure of this formula, one built by analogy with a form of Tm₂S₃, in space group Ia-3."]}, "run_times": {"this_property": ["Our DFT code, r²SCAN single point with density of states (30 atoms, 63 k-points, 336-point k-mesh for the density of states): 2.4 min on 16 vCPUs (AMD EPYC)."]}}